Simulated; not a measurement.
{"formula": "La3NiAlS7", "space_group": "P6_3", "property": "vacancy", "of": {"defect": "Ni vacancy", "charge": 0}, "method": {"name": "r²SCAN supercell, relaxed in a fixed cell", "program": "dft", "known_error": "In 25 pure metals the vacancy's energy was 0.3 eV from the measured one on average and up to 1.1 eV off, and five vacancies other than O's in compounds with a gap were 0.2 to 1.1 eV too low; no alloy or metallic compound was checked, and of magnetic compounds only two oxides, whose O vacancies were 0.3 and 0.9 eV too high."}, "notes": ["It is in an antiferromagnetic supercell of 72 atoms that repeats every 11.8 Å.", "In the compound the chemical potential of Ni is at most its element's, and wherever it is lower, the vacancy costs less by as much.", "Only the neutral defect was calculated, though in a crystal with a gap a charged one may cost less.", "The remaining notes are on the crystal's structure and ground state.", "r²SCAN can choose the wrong magnetic order, or give one to a crystal that really has none."], "caution": "The crystal's structure or ground state is in some doubt; see the notes after the results.", "values": {"formation_energy_with_its_atom_put_in_its_element_eV": 1.86, "the_same_with_no_atom_moved_eV": 2.99, "element_as": "ferromagnetic fcc Ni (space group Fm-3m)", "change_of_net_moment_muB": 0.0}, "structure": {"cell": {"a": 10.134, "c": 6.13}, "sites": [["La", "6c", 0.1439, 0.3736, 0], ["Ni", "2a", 0, 0, 0.3053], ["Al", "2b", "1/3", "2/3", 0.4229], ["S", "2b", "1/3", "2/3", 0.7846], ["S", "6c", 0.0875, 0.2227, 0.5644], ["S", "6c", 0.0999, 0.579, 0.2793]], "relaxed_in": "r²SCAN", "starting_structure": "a calculated one from the Materials Project"}, "ground_state": {"method": "r²SCAN", "program": "dft", "energy_above_hull_meV_per_atom": 0, "magnetic_order": "antiferromagnetic"}, "notes_on_the_results": {"notes": ["Relaxing moves the nearest atoms: 6 S by 0.06 to 0.35 Å outwards. The distances that shorten by 0.4 Å or more, to under 3.6 Å, are 3 La–S from 3.71 to 3.24 Å.", "The crystal's gap in r²SCAN is 1.68 eV, and the vacancy leaves 4.0 empty states in it, about 0.7 eV above the valence band.", "A learned potential (PET-OMat) gave DFT its first guess, and found no other low minimum by pushing the atoms around this vacancy. Four further starting structures for DFT had a new bond between two of the vacancy's anions. Those gave no clearly lower form. Also relaxed: the same site from the undistorted crystal, 0.05 eV higher (its largest move is S's 0.39 Å and its shortest new contact is La–S at 3.30 Å); the same site from a starting structure with bonded anions, 0.49 eV higher (its largest move is S's 0.71 Å and its shortest new contact is S–S at 2.10 Å); the same site from a starting structure with bonded anions, 0.99 eV higher (its largest move is S's 1.18 Å and its shortest new contact is S–S at 2.10 Å); the same site from a starting structure with bonded anions, 1.02 eV higher. A hybrid might put the form with bonded anions lowest, since a functional without exact exchange favours holes that are spread out. HSE with 34.5% exact exchange and spin–orbit coupling puts the Te–Te pair of CdTe's Cd vacancy 0.52 eV under the tetrahedral form (Kavanagh et al., arXiv:2103.00984).", "The remaining notes are on the crystal's structure and ground state.", "Without a U, the gap in r²SCAN of a compound with moments on an open d shell can be several times too narrow."]}, "run_times": {"this_property": ["The learned potential PET-OMat, relaxations of a supercell with a vacancy (71 atoms, 1 defect position): 49 s on 16 vCPUs (AMD EPYC).", "r²SCAN relaxation in a fixed cell, 7 runs (4 k-points, spin-polarised): from 62 s (72 atoms, 5 steps) to 93 s (71 atoms, 9 steps) on 16 vCPUs (AMD EPYC), summing to 9.0 min.", "r²SCAN single point, 4 runs (spin-polarised): from 27 s (71 atoms, 4 k-points) to 83 s (71 atoms, 3×3×3 k-mesh) on 16 vCPUs (AMD EPYC), summing to 3.6 min.", "r²SCAN single point (24 atoms, 12 k-points, spin-polarised): 28 s on 4 vCPUs (AMD EPYC).", "Together these used 3.6 vCPU-hours.", "Its runs, timed or not, include those on the perfect crystal, but not any shared ones behind its element's energy."]}}